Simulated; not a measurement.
{"molecule": "Fe(OH)", "what": "The cross section and rate for the ionisation of hydroxoiron by electrons, with its polarisability, in the gas", "formula": "HFeO", "ligands": {"OH": "hydroxo"}, "about": "Each species is calculated as one molecule in vacuum, in its lowest form found. Molecules are chosen to fill series, and some have never been made.", "series": ["The ions of M(OH), in the gas", "The ions of FeX, in the gas"], "method": {"structure": "The lowest form found of the neutral, a sextet, from starts that the learned potential OrbMol-v2 proposed. It was relaxed in ωB97X-D3(BJ), in PySCF.", "cross_section": "The binary-encounter-Bethe (BEB) model of Kim and Rudd (Phys. Rev. A 50, 3954), a formula with no fitted constant, on the binding and kinetic energies of Hartree–Fock orbitals from PySCF 2.15.1. Those are in def2-TZVP. The level with the largest share (99%) of the orbital that ωB97X-D3(BJ)'s ion lacks is moved to ωB97M-V's vertical ionisation energy, as is any that lies above that, and the others keep Hartree–Fock's energies, which are often too deep. The rates depend strongly on those levels, so they're rougher than the peak. It's the total over all the ions that a collision gives, but leaves out excitation followed by autoionisation. Orbitals of like energies are listed together. Atoms beyond Ne have that basis uncontracted, and SBKJC core potentials, after Huo and Kim (Chem. Phys. Lett. 319, 576). Ionisation from those cores is left out.", "on_G₀W₀'s_levels": "The same sum, on ωB97X-D3(BJ)'s orbitals in that basis, with their binding energies from PySCF's G₀W₀ (density-fitted, by analytic continuation), and with no level moved. Each estimates a band of the photoelectron spectrum, without spin–orbit coupling, though beyond about 20 eV a real band often breaks up into satellites. Levels that DFT puts deeper than 40 eV only keep DFT's energies, and are marked so. A level's make-up is Löwdin's, in the free atoms' orbitals. Each spin has levels of its own, which only roughly stand for the ion's multiplets.", "dipole_and_polarisability": "ωB97M-V without its VV10 term, in PySCF, with all electrons in x2c-TZVPPall and diffuse functions. The polarisability is the electronic part alone, from the dipole in small static fields."}, "checks_against_measurements": ["On 1 measured peak cross section of a transition metal's compound, BEB on Hartree–Fock's levels is off by 0.30 Å² (2.0%), but that is too few to judge. BEB on G₀W₀'s levels is off by 9.7%.", "The rates, and the cross sections away from the peak, aren't checked.", "On 23 measured first photoelectron bands of transition metals' compounds (mostly closed shells), G₀W₀ is off by a mean of 0.25 eV (2.6%) and at most 0.7 eV, which passes the limit of 5% that was set beforehand. Their deeper levels aren't checked.", "On 16 measured polarisabilities (of hydrides, halides, three metallocenes and OsO4), ωB97M-V is off by a mean of 0.31 Å³ (3.6%), which passes the limit of 6% that was set beforehand, as do its trends. It had no case like this one, so this counts as unchecked."], "doubts": ["Some of these results are doubtful; see the notes after them."], "vertical_ionisation_energy_eV": {"ωB97M-V": 7.55, "PBE0-D3(BJ)": 7.72, "r²SCAN-D4": 7.75, "B2GP-PLYP-D3(BJ)": 7.7, "CCSD(T)": 7.76}, "Hartree–Fock_orbitals_[binding_eV,kinetic_eV,electrons]": [[7.7, 15.6, 1, "moved to the ionisation energy"], [12.0, 66.4, 1], [12.1, 56.2, 1], [12.4, 69.9, 2], [12.6, 167.7, 1], [15.7, 101.6, 1], [16.6, 193.6, 1], [16.9, 53.3, 1], [17.9, 196.8, 1], [18.8, 192.1, 2], [19.7, 146.5, 1], [33.9, 73.6, 2], [67.3, 102.3, 1], [69.2, 102.9, 2], [80.4, 104.9, 2], [82.6, 106.2, 1], [110.0, 55.8, 1], [120.7, 56.9, 1], [557.5, 794.4, 2]], "BEB_cross_section_Å²": {"8 eV": 0.0877, "10 eV": 0.482, "12 eV": 0.816, "15 eV": 1.51, "20 eV": 2.55, "30 eV": 3.97, "50 eV": 5.11, "70 eV": 5.4, "100 eV": 5.38, "200 eV": 4.6, "500 eV": 2.97, "1000 eV": 1.89}, "its_peak": {"eV": 82, "Å²": 5.43}, "BEB_rate_coefficient_for_Maxwellian_electrons_m³_per_s": {"kT = 2 eV": {"value": 4.9e-16, "with_the_methods'_highest_and_lowest_ionisation_energies": [4.2e-16, 4.9e-16]}, "kT = 3 eV": {"value": 2.5e-15, "with_the_methods'_highest_and_lowest_ionisation_energies": [2.3e-15, 2.5e-15]}, "kT = 5 eV": {"value": 1.1e-14, "with_the_methods'_highest_and_lowest_ionisation_energies": [1e-14, 1.1e-14]}, "kT = 10 eV": {"value": 4.5e-14, "with_the_methods'_highest_and_lowest_ionisation_energies": [4.3e-14, 4.5e-14]}}, "on_G₀W₀'s_levels": {"G₀W₀_levels_[binding_eV,kinetic_eV,electrons,make-up]": [[7.6, 21.5, 1, "75% Fe 4s"], [9.5, 183.0, 1, "100% Fe 3d"], [10.9, 85.5, 1, "86% O 2p"], [11.1, 60.7, 1, "91% O 2p"], [11.2, 86.7, 1, "74% O 2p"], [11.5, 63.3, 1, "89% O 2p"], [12.4, 192.4, 1, "100% Fe 3d"], [13.0, 162.8, 1, "68% Fe 3d"], [13.5, 196.0, 1, "100% Fe 3d"], [14.2, 171.5, 2, "86% Fe 3d"], [16.2, 57.1, 1, "73% O 2p"], [17.0, 85.2, 1, "57% O 2p, 27% Fe 3d"], [29.7, 74.5, 2, "77% O 2s"], [61.7, 102.7, 3, "100% Fe 3p", "DFT's"], [66.8, 104.4, 2, "100% Fe 3p", "DFT's"], [68.3, 105.1, 1, "100% Fe 3p", "DFT's"], [97.2, 55.7, 1, "100% Fe 3s", "DFT's"], [102.5, 56.5, 1, "100% Fe 3s", "DFT's"], [521.8, 793.9, 2, "100% O 1s", "DFT's"]], "BEB_cross_section_Å²": {"8 eV": 0.0632, "10 eV": 0.403, "12 eV": 0.827, "15 eV": 1.65, "20 eV": 2.9, "30 eV": 4.49, "50 eV": 5.83, "70 eV": 6.2, "100 eV": 6.23, "200 eV": 5.39, "500 eV": 3.51, "1000 eV": 2.23}, "its_peak": {"eV": 86, "Å²": 6.26}, "BEB_rate_coefficient_for_Maxwellian_electrons_m³_per_s": {"kT = 2 eV": 4.7e-16, "kT = 3 eV": 2.5e-15, "kT = 5 eV": 1.2e-14, "kT = 10 eV": 5e-14}, "agreement": "Its first level, at 7.60 eV, is 1% above ωB97M-V's vertical ionisation energy. Its peak is 15% above that on Hartree–Fock's levels, and its rate at kT = 3 eV is 2% above theirs."}, "in_ωB97M-V": {"dipole_moment_D": 1.12, "mean_polarisability_Å³": 7.51}, "atoms_in_ωB97X-D3(BJ)_Å": "Fe 0.000 0.000 0.000; O 0.646 -0.285 1.655; H 1.255 -0.906 2.051", "notes_on_the_results": {"doubts": ["The methods disagree on the spin of Fe(OH): the quartet is lower in ωB97M-V, by up to 0.06 eV. The relaxed Fe(OH) is taken as the sextet in every method."]}, "run_times": ["ωB97X-D3(BJ) relaxations of a neutral species, with its vibrations, and its single points in four functionals and with spin–orbit coupling, and its ions at that structure, its Hartree–Fock orbitals and its dipole in small fields, in PySCF (3 atoms): 348 s on 4 vCPUs (AMD EPYC).", "ωB97X-D3(BJ) single points of a neutral and its cation, with the neutral's Hartree–Fock orbitals and G0W0 levels, in PySCF (3 atoms): 15 s on 4 vCPUs (AMD EPYC)."]}